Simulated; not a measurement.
{"formula": "InCl", "space_group": "P2_13", "property": "relaxed structure and ground state", "method": {"name": "revPBE", "program": "dft", "in_general": "The crystal is relaxed with density functional theory in a plane-wave PAW code, using revPBE, a GGA functional, with spin. DFT starts from a learned potential's guess (PET-MAD or PET-OMat) where that lies near the starting structure, and from the starting structure too where the guess goes far. A few collinear magnetic orders are tried wherever a moment survives, and the relaxation keeps the starting symmetry unless such an order lowers it. All this is at 0 K, for perfectly ordered crystals, without zero-point energy, spin–orbit coupling, a Hubbard U or long-range dispersion forces."}, "structure": {"cell": {"a": 13.662}, "sites": [["In", "4a", 0.0072, 0.0072, 0.0072], ["In", "4a", 0.4695, 0.4695, 0.4695], ["In", "12b", 0.0064, 0.762, 0.7537], ["In", "12b", 0.0107, 0.7383, 0.2559], ["Cl", "4a", 0.1994, 0.1994, 0.1994], ["Cl", "4a", 0.7967, 0.7967, 0.7967], ["Cl", "12b", 0.0334, 0.3115, 0.9529], ["Cl", "12b", 0.0319, 0.2989, 0.4506]], "relaxed_in": "revPBE", "starting_structure": "a measured one from the Crystallography Open Database", "before_relaxation": {"space_group": "P2_13", "cell": {"a": 12.368}, "sites": [["In", "4a", 0.032, 0.032, 0.032], ["In", "4a", 0.469, 0.469, 0.469], ["In", "12b", 0.028, 0.752, 0.778], ["In", "12b", 0.0292, 0.7487, 0.2788], ["Cl", "4a", 0.2029, 0.2029, 0.2029], ["Cl", "4a", 0.7983, 0.7983, 0.7983], ["Cl", "12b", 0.004, 0.304, 0.9472], ["Cl", "12b", 0.0097, 0.3025, 0.45]]}}, "values": {"volume_Å3_per_atom": 39.85, "density_g_per_cm3": 3.13, "formation_energy_eV_per_atom": -0.838, "band_gap_eV": 2.81, "least_direct_gap_eV": 2.81, "magnetic_order": "none"}, "measured": ["Measured at an unlisted temperature: a = 12.368 Å (Acta Crystallographica 20, 905, 1966; COD 2310999). The relaxed volume is 34.8% larger. In the measured cell, the relaxed fractional coordinates put the farthest atom 0.53 Å from its measured place."], "notes_on_the_results": {"notes": ["Relaxed InCl: space group P2_13, 64 atoms in the primitive cell, 39.85 Å³ per atom, 3.13 g/cm³", "Neighbours: In1 and In3 have 3 Cl at 2.94 to 2.96 Å [InCl₃ trigonal pyramid]. In2 and In4 have 3 Cl at 2.98 to 3.00 Å [InCl₃ trigonal pyramid]. Cl1, Cl2, Cl3 and Cl4 have 3 In at 2.94 to 3.00 Å.", "DFT ends in this structure from a learned potential's guess, which lay near the starting structure.", "Formation energy: −0.838 eV per atom, from tetragonal In (space group I4/mmm) and Cl₂ molecules.", "Magnetism: no moments survive from a start with parallel spins.", "Band gap (revPBE): 2.81 eV, direct, at Γ."]}, "run_times": {"this_calculation": ["The learned potential PET-MAD, first guess at the structure, which DFT may not use (64 atoms): 14 s on 4 vCPUs (AMD EPYC).", "revPBE single point (64 atoms, 2×2×2 k-mesh, spin-polarised): 29 s on 16 vCPUs (AMD EPYC).", "revPBE relaxation, 3 runs (64 atoms): from 9 s (4 k-points, 2 steps) to 52 s (2×2×2 k-mesh, 11 steps) on 16 vCPUs (AMD EPYC), summing to 83 s.", "revPBE single point with band energies, 2 runs (64 atoms, 4 k-points): 15 s (bands at 3 k-points) and 63 s (bands at 24 k-points) on 16 vCPUs (AMD EPYC).", "Together these used 52 vCPU-minutes."]}}